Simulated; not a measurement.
{"formula": "Mg2Pd2Bi", "space_group": "P4/mbm", "property": "Bader charges", "method": {"name": "r²SCAN, with Bader's analysis of the density", "program": "our DFT code", "known_error": "In our tests on over 100 crystals, our DFT code's and VASP's mean charges of an element differed by 0.01 e in the median, and by about 0.3 e at most, in perchlorates, where our DFT code's match a calculation with all the electrons."}, "notes": ["A Bader charge is not an oxidation state: in a salt it's usually smaller, and in an alloy it also counts how the atoms share the space.", "Our own script averages the atoms' charges, and gives any maximum of the density on a bond between two like atoms of a non-metal or metalloid to those atoms.", "Electrons between the atoms, as in an electride, count as an atom's unless the density has a maximum there.", "The values leave out spin–orbit coupling."], "values": {"mean_charges_e": {"Mg": 1.58, "Pd": -1.44, "Bi": -0.29}, "mean_basin_volumes_Å3": {"Mg": 6.1, "Pd": 26.5, "Bi": 28.8}}, "structure": {"cell": {"a": 7.554, "c": 3.296}, "sites": [["Mg", "4g", 0.1526, 0.6526, 0], ["Pd", "4h", 0.3622, 0.8622, 0.5], ["Bi", "2b", 0, 0, 0.5]], "relaxed_in": "r²SCAN", "starting_structure": "a calculated one from the Alexandria database"}, "ground_state": {"method": "r²SCAN", "program": "our DFT code", "energy_above_hull_meV_per_atom": 107, "magnetic_order": "none"}, "run_times": {"this_property": ["Our DFT code, r²SCAN single point with Bader charges (10 atoms, 450 k-points): 44 s on 4 vCPUs (Intel Xeon)."]}}